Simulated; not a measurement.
{"reaction": "ReO3Me + H2O → ReO3(OH) + CH4", "what": "Exchange of Me in methyltrioxorhenium with H2O, in the gas", "ligands": {"Me": "methyl", "OH": "hydroxo"}, "about": "Each species is calculated as one uncharged molecule in vacuum, in its lowest form found, whatever its form in a real solid, liquid or vapour. Molecules are chosen to fill series, and some have never been made.", "series": ["Exchange of Me in ReO3Me with a co-reactant, in the gas"], "method": {"program": "The DFT code, in Gaussian basis sets, with all electrons and scalar relativity (X2C).", "structures": "Shapes, conformers and spins were searched with the learned potential OrbMol-v2. The lowest few of each spin were then relaxed in PBE0-D3(BJ), which also gave the harmonic vibrations. That used x2c-TZVPPall on C and H, and the energies' basis on other atoms.", "energies": "Single points on those structures, each with a search for lower electronic states, in x2c-TZVPPall (quadruple zeta from K on) with added diffuse functions, and with no counterpoise correction. Open shells are unrestricted, and so is a singlet where that lowers it. Each species has the spin that is lowest in ωB97M-V, which is the main method. ωB97M(2) is a double hybrid.", "CCSD(T)": "On restricted Hartree–Fock orbitals, in x2c-TZVPPall, plus MP2's change on going to x2c-QZVPPall with added diffuse functions. Hf to Hg instead have cc-pwCVTZ-PP and cc-pwCVQZ-PP, with core potentials. The valence is correlated, with any shells just under it, and the rest is frozen. It isn't extrapolated to a complete basis.", "thermal_terms": "An ideal gas at 1 bar, of rigid rotors with PBE0-D3(BJ)'s unscaled harmonic vibrations. The entropy of modes under about 100 cm⁻¹ is damped by Grimme's formula. Only one conformer counts, so entropies and free energies of floppy molecules are rough. All the methods share these terms, and the spin–orbit shift.", "charges_and_bond_orders": "Intrinsic charges and spin populations come from the DFT code's own form of intrinsic atomic orbitals, and bond orders are Wiberg–Mayer indices in similar orbitals.", "spin_orbit_coupling": "Its shift is that of self-consistent two-component PBE0, in a triple-zeta basis with spin–orbit core potentials on heavy atoms. A light degenerate radical has its first-order lowering instead, and a free F, Cl or Br atom has its hydride's shift plus that lowering (an atom's from the DFT code's built-in PBE atom)."}, "check_against_measurements": "This reaction counts as unchecked, as the check had too few cases like it. On 30 measured exchange enthalpies (nearly all the mean, per ligand, of replacing all of a centre's halides, methyls or hydrides with HF or water), ωB97M-V is off by a mean of 5 kJ/mol (11%), and passes the marks that were set beforehand.", "check_of_the_search": "Of 139 random reactions that were searched again, with 2.5 times the effort and other random starts, 0 of 263 species and 2 of 32 saddles came out over 4 kJ/mol lower. The largest fall in a barrier was 41 kJ/mol (13%). The reaction enthalpies moved by a mean of 0.1 kJ/mol (0.04%). That leaves out 1 whose repeat hadn't ended.", "products_less_reactants": {"enthalpy_at_298_K_kJ_per_mol": {"ωB97M-V": -46.3, "PBE0-D3(BJ)": -48.5, "r²SCAN-D4": -63.8, "ωB97M(2)": -50.0, "CCSD(T)": -47.1}, "agreement": "The 5 values agree on its sign. They span 18 kJ/mol, or 38% of ωB97M-V's.", "its_parts_kJ_per_mol": {"ωB97M-V electronic energy": -47.4, "spin–orbit shift": 1.2, "PBE0-D3(BJ) zero-point energy": 0.7, "heating to 298 K": -0.9}, "PBE0-D3(BJ)_entropy_at_298_K_J_per_mol_K": 1, "ωB97M-V_Gibbs_energy_at_1_bar_kJ_per_mol": {"298 K": -47, "500 K": -46, "700 K": -46}, "D3(BJ)_dispersion's_part_of_PBE0's_value_kJ_per_mol": 3.0}, "barrier": {"path": "One step, in the reactant's spin, in which one molecule of the co-reactant binds to the centre, and passes a hydrogen to the leaving ligand's donor atom. No other mechanism was searched, and one may be faster. Any complex of the two reactants isn't calculated here. Where a Lewis acid meets a base such as NH3 or H2O, the barrier from their complex can be higher by 100 kJ/mol or more.", "search": "It's the lowest found in 16 tries with the learned potential OrbMol-v2, refined in PBE0-D3(BJ). It was followed downhill to both sides in PBE0-D3(BJ) too.", "check_against_measurements": "This kind of step is unchecked, as the check had no such case. A check on 9 measured activation energies (of β-hydride elimination from alkyls of B, Al and Ga, and of the decay of SiH4, Si2H6 and GeH4) missed its marks, as only 5 gave a saddle in PBE0. With ωB97M-V added for such saddles, 9 of the same cases give one, and ωB97M-V is off by a mean of 10 kJ/mol (6.3%), and most on Si2H6, whose saddle lies under its products. Its changes between like molecules are 83% off, and too few are clear for a verdict.", "from_the_separate_reactants_to_the_saddle_without_tunnelling": {"enthalpy_at_298_K_kJ_per_mol": {"ωB97M-V": 156.9, "PBE0-D3(BJ)": 139.8, "r²SCAN-D4": 122.6, "ωB97M(2)": 145.8, "CCSD(T)": 151.7}, "agreement": "The 5 values agree on its sign. They span 34 kJ/mol, or 22% of ωB97M-V's.", "its_parts_kJ_per_mol": {"ωB97M-V electronic energy": 164.1, "spin–orbit shift": 1.5, "PBE0-D3(BJ) zero-point energy": -2.9, "heating to 298 K": -5.8}, "PBE0-D3(BJ)_entropy_at_298_K_J_per_mol_K": -145, "ωB97M-V_Gibbs_energy_at_1_bar_kJ_per_mol": {"298 K": 200, "500 K": 230, "700 K": 260}, "D3(BJ)_dispersion's_part_of_PBE0's_value_kJ_per_mol": -7.3}, "saddle_in_PBE0-D3(BJ)": {"imaginary_wavenumber_cm⁻¹": 1337, "breaking": [{"bond": "O–H", "length_Å": 1.186, "order": 0.41}, {"bond": "Re–C", "length_Å": 2.382, "order": 0.37}], "forming": [{"bond": "C–H", "length_Å": 1.401, "order": 0.38}, {"bond": "Re–O", "length_Å": 2.076, "order": 0.45}], "moving_hydrogen's_intrinsic_charge_e": 0.32, "centre's_intrinsic_charge_e": 2.02, "atoms_Å": "Re 0.000 0.000 0.000; O 0.043 -1.690 -0.171; O -0.140 0.598 -1.574; O -1.383 0.394 0.882; C 1.188 2.024 0.408; H 1.706 2.393 1.301; H 1.717 2.331 -0.490; H 0.209 2.507 0.430; O 1.669 -0.323 1.193; H 1.731 0.807 0.839; H 2.202 -1.083 0.934"}}, "rates": {"method": "Transition-state theory for this one path, with no tunnelling or recrossing, for a free precursor molecule in 100 Pa of the co-reactant. It's capped where the step or its reverse would outrun the collisions of hard spheres 5 Å across. Where the two bind by over about 90 kJ/mol, most of the precursor can be held as their complex, and reacts more slowly than this. It's the forward rate alone, in the high-pressure limit, so a small molecule at a reactor's pressure can be far slower, and a surface far faster. The rates aren't checked against measurements, and an error of 10 kJ/mol changes one 8-fold at 300 °C. The methods share their entropies, whose error can be tenfold too, and isn't in the spread.", "200 °C": {"log10_of_the_rate_per_s": {"ωB97M-V": -15.0, "PBE0-D3(BJ)": -13.1, "r²SCAN-D4": -11.2, "ωB97M(2)": -13.8, "CCSD(T)": -14.4}, "spread_across_methods_in_powers_of_ten": 3.8, "in_ωB97M-V": {"set_by": "the saddle", "ΔH_kJ_per_mol": 157, "log10_of_the_prefactor_of_exp(−ΔH/RT)_per_s": 2.3}}, "300 °C": {"log10_of_the_rate_per_s": {"ωB97M-V": -11.9, "PBE0-D3(BJ)": -10.4, "r²SCAN-D4": -8.8, "ωB97M(2)": -10.9, "CCSD(T)": -11.4}, "spread_across_methods_in_powers_of_ten": 3.1, "in_ωB97M-V": {"set_by": "the saddle", "ΔH_kJ_per_mol": 158, "log10_of_the_prefactor_of_exp(−ΔH/RT)_per_s": 2.5}}, "400 °C": {"log10_of_the_rate_per_s": {"ωB97M-V": -9.7, "PBE0-D3(BJ)": -8.4, "r²SCAN-D4": -7.1, "ωB97M(2)": -8.9, "CCSD(T)": -9.3}, "spread_across_methods_in_powers_of_ten": 2.7, "in_ωB97M-V": {"set_by": "the saddle", "ΔH_kJ_per_mol": 158, "log10_of_the_prefactor_of_exp(−ΔH/RT)_per_s": 2.6}}}, "species": [{"species": "ReO3Me", "name": "methyltrioxorhenium", "formula": "CH3O3Re", "spin": "singlet", "starts_relaxed": {"by the learned potential": 16, "by DFT, until clearly higher": 3}, "in_PBE0-D3(BJ)": {"bonds_to_the_centre": [{"ligand": "O", "count": 3, "distances_Å": {"Re–O": 1.69}, "bond_order": 1.61, "relaxed_force_constant_N_per_m": 923, "ligand's_intrinsic_charge_e": -0.59}, {"ligand": "Me", "count": 1, "distances_Å": {"Re–C": 2.067}, "bond_order": 0.85, "relaxed_force_constant_N_per_m": 270, "ligand's_intrinsic_charge_e": -0.21}], "angles_degrees": {"C–Re–O": [106], "O–Re–O": [113]}, "centre's_charge_e": {"intrinsic": 1.98, "Bader": 2.7}, "dipole_moment_D": 3.14, "highest_filled_level_eV": -9.68, "orbital_gap_eV": 6.84, "zero_point_energy_kJ_per_mol": 121.0, "entropy_at_298_K_J_per_mol_K": 327, "strongest_harmonic_infrared_bands_[cm⁻¹,km/mol]": [[271, 15], [585, 16], [1030, 357], [1076, 23], [1422, 19]], "atoms_Å": "Re 0.000 0.000 0.000; O 1.049 -1.204 -0.553; O -1.067 0.540 -1.194; O -0.783 -0.421 1.437; C 1.196 1.622 0.463; H 1.909 1.329 1.234; H 1.729 1.939 -0.435; H 0.567 2.435 0.828"}}, {"species": "H2O", "name": "water", "formula": "H2O", "smiles": "O", "spin": "singlet"}, {"species": "ReO3(OH)", "name": "hydroxotrioxorhenium", "formula": "HO4Re", "spin": "singlet", "starts_relaxed": {"by the learned potential": 24, "by DFT, until clearly higher": 3}, "in_PBE0-D3(BJ)": {"bonds_to_the_centre": [{"ligand": "O", "count": 3, "distances_Å": {"Re–O": 1.689}, "bond_order": 1.6, "relaxed_force_constant_N_per_m": 931, "ligand's_intrinsic_charge_e": -0.59}, {"ligand": "OH", "count": 1, "distances_Å": {"Re–O": 1.857}, "bond_order": 0.82, "relaxed_force_constant_N_per_m": 467, "ligand's_intrinsic_charge_e": -0.34}], "angles_degrees": {"O–Re–O": [107, 109, 110]}, "centre's_charge_e": {"intrinsic": 2.11, "Bader": 2.95}, "dipole_moment_D": 3.23, "highest_filled_level_eV": -9.75, "orbital_gap_eV": 6.86, "zero_point_energy_kJ_per_mol": 61.0, "entropy_at_298_K_J_per_mol_K": 331, "strongest_harmonic_infrared_bands_[cm⁻¹,km/mol]": [[144, 123], [705, 226], [1030, 373], [1078, 24], [3872, 237]], "atoms_Å": "Re 0.000 0.000 0.000; O -0.321 -1.329 -0.992; O -1.431 0.871 0.212; O 0.587 -0.521 1.494; O 1.309 1.077 -0.760; H 1.178 1.482 -1.623"}}, {"species": "CH4", "name": "methane", "formula": "CH4", "smiles": "C", "spin": "singlet"}], "run_times": ["search over shapes, conformers and spins, with the learned potential OrbMol-v2, 4 runs (3 to 8 atoms): 13 to 26 s each on 4 vCPUs (AMD EPYC).", "PBE0-D3(BJ) relaxations and vibrations, in the DFT code, 4 runs (3 to 8 atoms): 7 to 390 s each on 4 vCPUs (AMD EPYC).", "single points in four functionals, with PBE0's charges and bond orders, in the DFT code, 4 runs (3 to 8 atoms): 13 to 74 s each on 4 vCPUs (AMD EPYC).", "PBE0 single points without and with spin–orbit coupling, in the DFT code, 5 runs (3 to 11 atoms): 3 to 12 s each on 4 vCPUs (AMD EPYC).", "CCSD(T) in a triple-zeta basis, and MP2 in a quadruple-zeta one, in the DFT code, 2 runs (8 to 11 atoms): 41 to 100 s each on 16 vCPUs (AMD EPYC).", "CCSD(T) in a triple-zeta basis, and MP2 in a quadruple-zeta one, in the DFT code, 2 runs (3 to 5 atoms): 3 to 5 s each on 4 vCPUs (AMD EPYC).", "CCSD(T) in a triple-zeta basis, and MP2 in a quadruple-zeta one, in the DFT code (6 atoms): 52 s on 8 vCPUs (AMD EPYC).", "search for the saddle point, with the learned potential OrbMol-v2 (11 atoms): 193 s on 4 vCPUs (AMD EPYC).", "PBE0-D3(BJ) saddle search and vibrations, in the DFT code (11 atoms): 554 s on 8 vCPUs (AMD EPYC).", "single points in four functionals, with PBE0's charges and bond orders, in the DFT code (11 atoms): 98 s on 8 vCPUs (AMD EPYC)."]}